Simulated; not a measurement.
{"formula": "FePSe", "space_group": "P2_1/c", "property": "phonon spectrum", "method": {"name": "harmonic phonons by finite displacements in r²SCAN", "program": "The DFT code for the forces and phonopy 4.13 for the interpolation, with our own scripts for the force constants and sums", "known_error": "In our tests of r²SCAN on insulators without moments, the highest optical frequency at Γ, without any longitudinal shift, was typically 1.3% from the measured one (91 crystals) and the entropy at 298 K 1.2% (62), with nine in ten within about 6 and 4%, but one soft polar mode was 30% too low."}, "notes": ["The force constants are from frozen waves at 8 distinct wavevectors, on a superlattice that is at least 11 Å across.", "The LO–TO splitting is from Born charges and ε∞ found by perturbation theory with r²SCAN.", "The optical frequencies at Γ are without the shift of the longitudinal modes.", "The sums over the modes are given whether or not the crystal survives to each temperature, and leave out anharmonicity and thermal expansion.", "An instability between the calculated wavevectors could be missed, as could a weak one to a uniform strain.", "The Debye temperature is that of a Debye spectrum with the same mean frequency, and can lie far from the usual one, which rests on the sound waves.", "The dispersion's lines are in the reciprocal axes of the conventional cell, and run from Γ up to the wave that doubles the primitive cell. A point with * is interpolated, which is least sure for the lowest branches, and can make a real mode imaginary. At ζ = 0 the longitudinal modes have their shift for that direction.", "Wavevectors q are in the reciprocal axes of the conventional cell."], "caution": "The crystal's structure or ground state is in some doubt; see the notes after the results.", "structure": {"cell": {"a": 5.71, "b": 5.684, "c": 5.768, "beta": 112.29}, "sites": [["Fe", "4e", 0.2356, 0.0077, 0.2131], ["P", "4e", 0.3578, 0.1329, 0.6202], ["Se", "4e", 0.1619, 0.6273, 0.3163]], "relaxed_in": "r²SCAN", "starting_structure": "a calculated one from the Materials Project"}, "values": {"has_imaginary_modes": false, "highest_frequency_cm-1": 440, "optical_frequencies_at_gamma_cm-1": [145, 148, 181, 184, 185, 198, 215, 230, 233, 262, 272, 276, 280, 280, 288, 293, 298, 302, 308, 311, 321, 331, 333, 339, 348, 348, 352, 353, 354, 355, 368, 373, 374], "highest_longitudinal_frequency_at_gamma_cm-1": 440, "frequencies_at_zone_boundary_cm-1": {"q = (1/2, 0, 0)": [100, 111, 118, 132, 180, 186, 187, 190, 211, 215, 222, 225, 230, 253, 263, 268, 270, 288, 288, 296, 307, 309, 314, 326, 331, 337, 338, 339, 346, 360, 366, 367, 369, 381, 381, 426], "q = (0, 0, 1/2)": [107, 107, 123, 123, 190, 190, 193, 193, 202, 202, 218, 218, 244, 244, 272, 272, 283, 283, 301, 301, 304, 304, 317, 317, 328, 328, 343, 343, 351, 351, 359, 359, 373, 373, 411, 411], "q = (0, 1/2, 0)": [114, 114, 128, 128, 176, 176, 185, 185, 196, 196, 228, 228, 245, 245, 256, 256, 281, 281, 285, 285, 313, 313, 332, 332, 339, 339, 345, 345, 351, 351, 358, 358, 368, 368, 399, 399], "q = (1/2, 0, 1/2)": [146, 146, 151, 151, 172, 172, 189, 189, 199, 199, 219, 219, 246, 246, 255, 255, 282, 282, 299, 299, 305, 305, 317, 317, 325, 325, 340, 340, 346, 346, 374, 374, 382, 382, 396, 396], "q = (1/2, 1/2, 0)": [148, 148, 162, 162, 176, 176, 186, 186, 195, 195, 213, 213, 250, 250, 259, 259, 266, 266, 300, 300, 307, 307, 320, 320, 337, 337, 339, 339, 351, 351, 358, 358, 383, 383, 410, 410], "q = (1/2, 1/2, 1/2)": [149, 149, 173, 173, 179, 179, 183, 183, 188, 188, 235, 235, 245, 245, 263, 263, 279, 279, 290, 290, 297, 297, 318, 318, 341, 341, 350, 350, 353, 353, 357, 357, 362, 362, 407, 407], "q = (0, 1/2, 1/2)": [152, 152, 156, 156, 169, 169, 187, 187, 206, 206, 206, 206, 250, 250, 264, 264, 275, 275, 292, 292, 297, 297, 328, 328, 338, 338, 343, 343, 351, 351, 370, 370, 372, 372, 414, 414]}, "dispersion_cm-1": {"(ζ, 0, 0)": {"ζ = 0": [0, 0, 0, 145, 148, 181, 184, 185, 198, 215, 230, 234, 262, 276, 276, 280, 280, 288, 293, 302, 303, 308, 311, 321, 331, 333, 339, 348, 352, 353, 354, 354, 355, 368, 373, 436], "ζ = 1/4*": [59, 65, 108, 144, 151, 177, 186, 190, 203, 211, 229, 232, 260, 264, 266, 274, 276, 284, 292, 296, 301, 315, 319, 324, 327, 329, 339, 341, 347, 356, 359, 363, 368, 375, 379, 431], "ζ = 1/2": [100, 111, 118, 132, 180, 186, 187, 190, 211, 215, 222, 225, 230, 253, 263, 268, 270, 288, 288, 296, 307, 309, 314, 326, 331, 337, 338, 339, 346, 360, 366, 367, 369, 381, 381, 426]}, "(0, ζ, 0)": {"ζ = 0": [0, 0, 0, 145, 148, 181, 184, 185, 198, 215, 230, 233, 262, 272, 280, 280, 283, 288, 293, 298, 302, 308, 313, 321, 331, 336, 339, 348, 348, 352, 353, 354, 355, 368, 374, 420], "ζ = 1/4*": [58, 70, 108, 153, 155, 166, 180, 188, 191, 215, 222, 234, 256, 260, 269, 274, 278, 281, 289, 289, 310, 313, 323, 328, 332, 341, 345, 346, 347, 348, 351, 361, 363, 368, 382, 414], "ζ = 1/2": [114, 114, 128, 128, 176, 176, 185, 185, 196, 196, 228, 228, 245, 245, 256, 256, 281, 281, 285, 285, 313, 313, 332, 332, 339, 339, 345, 345, 351, 351, 358, 358, 368, 368, 399, 399]}, "(0, 0, ζ)": {"ζ = 0": [0, 0, 0, 145, 148, 181, 184, 185, 198, 215, 230, 234, 262, 276, 276, 280, 280, 288, 293, 302, 306, 308, 311, 321, 331, 333, 339, 348, 350, 352, 354, 355, 360, 368, 373, 431], "ζ = 1/4*": [60, 67, 111, 138, 152, 180, 187, 189, 200, 219, 220, 225, 257, 268, 274, 275, 280, 284, 296, 296, 303, 312, 318, 319, 330, 330, 342, 342, 347, 349, 353, 364, 367, 373, 387, 426], "ζ = 1/2": [107, 107, 123, 123, 190, 190, 193, 193, 202, 202, 218, 218, 244, 244, 272, 272, 283, 283, 301, 301, 304, 304, 317, 317, 328, 328, 343, 343, 351, 351, 359, 359, 373, 373, 411, 411]}}, "density_of_states": {"bin_width_cm-1": 25, "percent_of_modes": [0, 0, 0, 1, 2, 4, 7, 10, 7, 5, 9, 10, 10, 15, 11, 4, 4, 0]}, "mean_frequency_cm-1": 274, "mean_frequency_by_element_cm-1": {"Fe": 288, "P": 316, "Se": 217}, "debye_temperature_of_the_mean_frequency_K": 525, "widest_gap_cm-1": 0, "zero_point_energy_meV_per_atom": 50.9, "vibrational_free_energy_meV_per_atom": {"50 K": 51, "100 K": 50, "200 K": 41, "298 K": 23, "600 K": -71, "1000 K": -254}, "vibrational_entropy_J_per_K_mol_atoms": {"50 K": 0.6, "100 K": 3.9, "200 K": 13.3, "298 K": 21.3, "600 K": 37.3, "1000 K": 49.8}, "isochoric_heat_capacity_J_per_K_mol_atoms": {"50 K": 1.9, "100 K": 8.7, "200 K": 18.1, "298 K": 21.4, "600 K": 24.0, "1000 K": 24.6}, "isochoric_specific_heat_at_298_K_J_per_g_K": 0.388, "mean_on_site_force_constant_N_per_m": {"Fe": 292, "P": 190, "Se": 242}, "rms_displacement_along_one_axis_at_298_K_Å": {"Fe": 0.051, "P": 0.061, "Se": 0.055}, "rms_displacement_along_one_axis_at_0_K_Å": {"Fe": 0.034, "P": 0.043, "Se": 0.033}, "rms_displacement_by_axis_at_298_K_Å": {"Fe": {"a": 0.052, "b": 0.051, "c": 0.051}, "P": {"a": 0.062, "b": 0.059, "c": 0.062}, "Se": {"a": 0.056, "b": 0.053, "c": 0.053}}}, "ground_state": {"method": "r²SCAN", "program": "dft", "energy_above_hull_meV_per_atom": 124, "magnetic_order": "none"}, "notes_on_the_results": {"notes": ["The zone's boundary is listed only where a wave doubles the cell. The softest mode there has 60% of its kinetic energy on Se, 27% on Fe and 13% on P, and moves the atoms mostly along c. Se moves furthest.", "The spectrum has no gap wider than 6 cm⁻¹.", "The remaining notes are on the crystal's structure and ground state.", "Another structure of this formula, one from OQMD in space group P2_1/c too but with its atoms arranged differently, lies 121 meV per atom below the crystal.", "In the search of magnetic orders, one start lost its moments as it relaxed, and ended about 121 meV per atom below the ground state that is given, in another structure. So the crystal has a lower form.", "In r²SCAN, a gap as narrow as this crystal's is often half the real one, or less."]}, "run_times": {"this_property": ["r²SCAN single point, 82 runs: from 14 s (12 atoms, 320 k-points) to 2.1 min (24 atoms, 160 k-points) on 16 vCPUs, summing to 66 min.", "r²SCAN DFPT permittivity and Born charges with their ground state (12 atoms, 252 k-points, further k-points of its own for the field's response): 55 s on 16 vCPUs (AMD EPYC).", "phonopy, phonon spectrum and thermal properties from given force constants (12 atoms): 7 s on 4 vCPUs (Intel Xeon).", "phonopy, phonon density of states from given force constants (12 atoms): 3 s on 4 vCPUs (Intel Xeon).", "phonopy, phonon dispersion from given force constants (12 atoms): 2 s on 4 vCPUs (Intel Xeon).", "Together these used 18 vCPU-hours."]}}